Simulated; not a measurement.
{"formula": "KCl", "space_group": "Fm-3m", "property": "the optical frequencies, with the atoms that move in each", "method": {"name": "lattice dynamics at Γ, starting from the crystal as relaxed in RPBE", "program": "our DFT code", "run_in": "RPBE", "as_run": ["Our DFT code calculated the vibrations at Γ by perturbation theory in RPBE, for the relaxed crystal."], "in_general": "The harmonic frequencies at the zone centre of the primitive cell are calculated in the ground state's own method and magnetic order, for a metal or an insulator. They leave out the longitudinal shift, anharmonicity and the rest of the zone, so they can't show that a crystal is stable. Against 15 or more crystals' measurements, r²SCAN's and HSE06's highest frequency was typically 2 or 3% off, more if soft. Our DFT code gives the force constants, or VASP the forces on displaced atoms, from which our own scripts take them. The scripts impose the crystal's symmetry and the acoustic sum rule, and find the modes."}, "notes": ["Our DFT code calculated the vibrations at Γ by perturbation theory in RPBE, for the relaxed crystal."], "values": {"lowest_optical_vibration_at_Γ_in_cm⁻¹": 105, "highest_vibration_at_Γ_without_the_longitudinal_shift_in_cm⁻¹": 105}, "structure": {"cell": {"a": 6.582}, "sites": [["K", "4a", 0, 0, 0], ["Cl", "4b", 0.5, 0.5, 0.5]], "relaxed_in": "RPBE", "starting_structure": "a measured one from the Crystallography Open Database"}, "notes_on_the_results": {"notes": ["Optical vibrations at Γ in cm⁻¹: 105 (×3). Its kinetic energy is 52% Cl and 48% K. In a polar crystal these are the transverse frequencies.", "Each element's frequency in cm⁻¹, if one of its atoms moved in every primitive cell, all in step, with the other atoms held, as a root mean square over sites and directions: K 72 and Cl 76. The root mean square of all the frequencies at Γ, with the three acoustic ones as zero, is 74 cm⁻¹."]}, "run_times": {"this_calculation": ["Our DFT code, RPBE DFPT Γ-point phonons with their ground state (2 atoms, 5×5×5 k-mesh): 5 s on 4 vCPUs (Intel Xeon)."]}}